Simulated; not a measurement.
{"formula": "LaCrO3", "space_group": "Pnma", "property": "infrared spectrum", "method": {"name": "r²SCAN+U (U = 1 eV on Cr), from the harmonic vibrations at Γ and the Born charges, with those charges from Berry phases, and with the electronic permittivity in HSE06", "program": "dft", "known_error": "In our tests of r²SCAN on 200 measured infrared and Raman lines of 41 crystals, half of the frequencies were within 1.6% and nine in ten within 7%, soft ones worst, but no intensity was compared with a measurement; none of those tests was on a magnet."}, "notes": ["In our tests HSE06's electronic permittivity was 5% below the measured one in MnO, and 7 to 25% below PBEsol+U's in four oxides.", "By symmetry, the optical modes are 7Ag + 5B1g + 7B2g + 5B3g, seen in Raman spectra alone; 9B1u + 7B2u + 9B3u, seen in infrared spectra alone; and 8Au, seen in neither.", "The lines are at their harmonic, transverse frequencies. Stability away from Γ wasn't calculated. Intensities are areas, averaged over directions and for a mole of the formula as it's written. A relative one has the largest as 100, and is null where symmetry forbids the line. Brackets give the direction of the field that is absorbed. Only the main shares of the kinetic energy are given. A line with no motion named may still stretch bonds.", "The remaining notes are on the crystal's structure and ground state.", "In our tests on oxides, the gap in r²SCAN with a U missed measured ones by 0.5 eV on average, and was about as often too wide as too narrow.", "r²SCAN+U can choose the wrong magnetic order, or give one to a crystal that really has none."], "values": {"infrared_active_lines": 25, "strongest_line_cm-1": 401, "its_intensity_km_per_mol": 818, "total_intensity_km_per_mol": 5047, "highest_polar_longitudinal_frequency_cm-1": 718, "lines": [{"frequency_cm-1": 75, "symmetry": "Ag", "relative_intensity": null, "raman_active": true, "kinetic_energy": "La 81%, O 19%"}, {"frequency_cm-1": 86, "symmetry": "Au", "relative_intensity": null, "raman_active": false, "kinetic_energy": "La 95%"}, {"frequency_cm-1": 103, "symmetry": "B2g", "relative_intensity": null, "raman_active": true, "kinetic_energy": "La 96%"}, {"frequency_cm-1": 120, "symmetry": "B1g", "relative_intensity": null, "raman_active": true, "kinetic_energy": "O 87%"}, {"frequency_cm-1": 127, "symmetry": "B1u (∥ c)", "relative_intensity": 0, "raman_active": false, "kinetic_energy": "La 92%"}, {"frequency_cm-1": 130, "symmetry": "Ag", "relative_intensity": null, "raman_active": true, "kinetic_energy": "La 63%, O 37%"}, {"frequency_cm-1": 132, "symmetry": "B3u (∥ a)", "relative_intensity": 8, "raman_active": false, "kinetic_energy": "La 81%"}, {"frequency_cm-1": 133, "symmetry": "B2g", "relative_intensity": null, "raman_active": true, "kinetic_energy": "La 70%, O 30%"}, {"frequency_cm-1": 140, "symmetry": "B3g", "relative_intensity": null, "raman_active": true, "kinetic_energy": "La 99%"}, {"frequency_cm-1": 155, "symmetry": "B2g", "relative_intensity": null, "raman_active": true, "kinetic_energy": "O 67%, La 33%"}, {"frequency_cm-1": 161, "symmetry": "B3u (∥ a)", "relative_intensity": 35, "raman_active": false, "kinetic_energy": "La 48%, O 27%, Cr 24%"}, {"frequency_cm-1": 165, "symmetry": "B2u (∥ b)", "relative_intensity": 39, "raman_active": false, "kinetic_energy": "La 40%, O 33%, Cr 27%"}, {"frequency_cm-1": 174, "symmetry": "B1u (∥ c)", "relative_intensity": 39, "raman_active": false, "kinetic_energy": "La 41%, O 30%, Cr 29%"}, {"frequency_cm-1": 177, "symmetry": "Ag", "relative_intensity": null, "raman_active": true, "kinetic_energy": "La 54%, O 46%"}, {"frequency_cm-1": 181, "symmetry": "B1g", "relative_intensity": null, "raman_active": true, "kinetic_energy": "La 75%, O 25%"}, {"frequency_cm-1": 192, "symmetry": "Au", "relative_intensity": null, "raman_active": false, "kinetic_energy": "Cr 55%, O 42%"}, {"frequency_cm-1": 195, "symmetry": "B2u (∥ b)", "relative_intensity": 0, "raman_active": false, "kinetic_energy": "Cr 58%, O 40%"}, {"frequency_cm-1": 261, "symmetry": "B1u (∥ c)", "relative_intensity": 0, "raman_active": false, "kinetic_energy": "O 73%, Cr 25%"}, {"frequency_cm-1": 261, "symmetry": "Ag", "relative_intensity": null, "raman_active": true, "kinetic_energy": "O 100%"}, {"frequency_cm-1": 262, "symmetry": "Au", "relative_intensity": null, "raman_active": false, "kinetic_energy": "Cr 85%, O 15%"}, {"frequency_cm-1": 267, "symmetry": "B3u (∥ a)", "relative_intensity": 0, "raman_active": false, "kinetic_energy": "O 69%, Cr 31%"}, {"frequency_cm-1": 281, "symmetry": "Ag", "relative_intensity": null, "raman_active": true, "kinetic_energy": "O 98%"}, {"frequency_cm-1": 295, "symmetry": "B3u (∥ a)", "relative_intensity": 1, "raman_active": false, "kinetic_energy": "O 58%, Cr 41%"}, {"frequency_cm-1": 300, "symmetry": "Au", "relative_intensity": null, "raman_active": false, "kinetic_energy": "O 92%"}, {"frequency_cm-1": 311, "symmetry": "B3g", "relative_intensity": null, "raman_active": true, "kinetic_energy": "O 99%"}, {"frequency_cm-1": 322, "symmetry": "B1u (∥ c)", "relative_intensity": 7, "raman_active": false, "kinetic_energy": "O 88%"}, {"frequency_cm-1": 324, "symmetry": "B3u (∥ a)", "relative_intensity": 0, "raman_active": false, "kinetic_energy": "O 50%, Cr 42%"}, {"frequency_cm-1": 345, "symmetry": "B1g", "relative_intensity": null, "raman_active": true, "kinetic_energy": "O 89%"}, {"frequency_cm-1": 348, "symmetry": "B2g", "relative_intensity": null, "raman_active": true, "kinetic_energy": "O 99%"}, {"frequency_cm-1": 349, "symmetry": "B2u (∥ b)", "relative_intensity": 22, "raman_active": false, "kinetic_energy": "O 59%, Cr 40%"}, {"frequency_cm-1": 365, "symmetry": "B3u (∥ a)", "relative_intensity": 73, "raman_active": false, "kinetic_energy": "O 57%, Cr 42%"}, {"frequency_cm-1": 370, "symmetry": "B2u (∥ b)", "relative_intensity": 9, "raman_active": false, "kinetic_energy": "Cr 86%"}, {"frequency_cm-1": 371, "symmetry": "B1u (∥ c)", "relative_intensity": 5, "raman_active": false, "kinetic_energy": "Cr 93%"}, {"frequency_cm-1": 372, "symmetry": "Au", "relative_intensity": null, "raman_active": false, "kinetic_energy": "Cr 81%, O 19%"}, {"frequency_cm-1": 381, "symmetry": "Au", "relative_intensity": null, "raman_active": false, "kinetic_energy": "O 54%, Cr 45%"}, {"frequency_cm-1": 391, "symmetry": "B2u (∥ b)", "relative_intensity": 58, "raman_active": false, "kinetic_energy": "O 57%, Cr 43%"}, {"frequency_cm-1": 391, "symmetry": "B1u (∥ c)", "relative_intensity": 4, "raman_active": false, "kinetic_energy": "O 63%, Cr 36%"}, {"frequency_cm-1": 399, "symmetry": "B2g", "relative_intensity": null, "raman_active": true, "kinetic_energy": "O 99%"}, {"frequency_cm-1": 401, "symmetry": "B1u (∥ c)", "relative_intensity": 100, "raman_active": false, "kinetic_energy": "O 65%, Cr 35%"}, {"frequency_cm-1": 415, "symmetry": "B3g", "relative_intensity": null, "raman_active": true, "kinetic_energy": "O 100%"}, {"frequency_cm-1": 425, "symmetry": "B1u (∥ c)", "relative_intensity": 0, "raman_active": false, "kinetic_energy": "O 61%, Cr 34%"}, {"frequency_cm-1": 428, "symmetry": "Ag", "relative_intensity": null, "raman_active": true, "kinetic_energy": "O 100%"}, {"frequency_cm-1": 439, "symmetry": "B3u (∥ a)", "relative_intensity": 2, "raman_active": false, "kinetic_energy": "O 51%, Cr 46%"}, {"frequency_cm-1": 489, "symmetry": "B2g", "relative_intensity": null, "raman_active": true, "kinetic_energy": "O 100%"}, {"frequency_cm-1": 522, "symmetry": "B3u (∥ a)", "relative_intensity": 4, "raman_active": false, "kinetic_energy": "O 70%, Cr 30%"}, {"frequency_cm-1": 540, "symmetry": "Au", "relative_intensity": null, "raman_active": false, "kinetic_energy": "O 85%, Cr 15%", "motion": "stretches Cr–O"}, {"frequency_cm-1": 543, "symmetry": "B2u (∥ b)", "relative_intensity": 5, "raman_active": false, "kinetic_energy": "O 86%", "motion": "stretches Cr–O"}, {"frequency_cm-1": 548, "symmetry": "B3u (∥ a)", "relative_intensity": 78, "raman_active": false, "kinetic_energy": "O 89%", "motion": "stretches Cr–O"}, {"frequency_cm-1": 551, "symmetry": "B2u (∥ b)", "relative_intensity": 66, "raman_active": false, "kinetic_energy": "O 90%", "motion": "stretches Cr–O"}, {"frequency_cm-1": 556, "symmetry": "Au", "relative_intensity": null, "raman_active": false, "kinetic_energy": "O 89%", "motion": "stretches Cr–O"}, {"frequency_cm-1": 565, "symmetry": "B1u (∥ c)", "relative_intensity": 60, "raman_active": false, "kinetic_energy": "O 92%", "motion": "stretches Cr–O"}, {"frequency_cm-1": 580, "symmetry": "B3g", "relative_intensity": null, "raman_active": true, "kinetic_energy": "O 100%", "motion": "stretches Cr–O"}, {"frequency_cm-1": 582, "symmetry": "B1g", "relative_intensity": null, "raman_active": true, "kinetic_energy": "O 100%", "motion": "stretches Cr–O"}, {"frequency_cm-1": 584, "symmetry": "Ag", "relative_intensity": null, "raman_active": true, "kinetic_energy": "O 100%", "motion": "stretches Cr–O"}, {"frequency_cm-1": 675, "symmetry": "B1g", "relative_intensity": null, "raman_active": true, "kinetic_energy": "O 99%", "motion": "stretches Cr–O"}, {"frequency_cm-1": 714, "symmetry": "B2g", "relative_intensity": null, "raman_active": true, "kinetic_energy": "O 100%", "motion": "stretches Cr–O"}, {"frequency_cm-1": 732, "symmetry": "B3g", "relative_intensity": null, "raman_active": true, "kinetic_energy": "O 100%", "motion": "stretches Cr–O"}]}, "structure": {"cell": {"a": 5.498, "b": 7.776, "c": 5.518}, "sites": [["La", "4c", 0.0242, 0.25, 0.4949], ["Cr", "4a", 0, 0, 0], ["O", "4c", 0.4902, 0.25, 0.5687], ["O", "8d", 0.222, 0.5366, 0.7223]], "relaxed_in": "r²SCAN+U (U = 1 eV on Cr)", "starting_structure": "a measured one from the Crystallography Open Database"}, "ground_state": {"method": "r²SCAN+U", "program": "dft", "energy_above_hull_meV_per_atom": 0, "magnetic_order": "antiferromagnetic"}, "notes_on_the_results": {"notes": ["The measured lines, matched by symmetry and order, are from Weber et al. (arXiv:1112.3618; at 300 K).", "The Born charges, as means over directions and each element's atoms, are 4.35 for La, 3.48 for Cr and −2.61 for O."]}, "run_times": {"this_property": ["r²SCAN+U finite-difference Γ-point phonons with their ground state (20 atoms, 72 k-points, spin-polarised): 13 min on 16 vCPUs (AMD EPYC).", "r²SCAN+U single point with Berry-phase polarisation, 18 runs (20 atoms, 144 k-points, spin-polarised): 70 s to 2.2 min each on 16 vCPUs (AMD EPYC), summing to 34 min.", "HSE06 single point (20 atoms, 24 k-points, spin-polarised): 34 s on 16 vCPUs (AMD EPYC).", "HSE06 DFPT permittivity and Born charges with their ground state (20 atoms, 24 k-points, spin-polarised): 11 min on 32 vCPUs (AMD EPYC).", "Together these used 19 vCPU-hours."]}}